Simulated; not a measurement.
{"formula": "Mg7Zn3", "space_group": "C2/m", "property": "Bader charges", "method": {"name": "r²SCAN, with Bader's analysis of the density", "program": "our DFT code", "known_error": "In our tests on over 100 crystals, our DFT code's and VASP's mean charges of an element differed by 0.01 e in the median, and by about 0.3 e at most, in perchlorates, where our DFT code's match a calculation with all the electrons."}, "notes": ["Sites are numbered by element in the order of the structure's list, and are given only where an element's atoms differ by 0.05 e or more.", "A Bader charge is not an oxidation state: in a salt it's usually smaller, and in an alloy it also counts how the atoms share the space.", "Our own script averages the atoms' charges, and gives any maximum of the density on a bond between two like atoms of a non-metal or metalloid to those atoms.", "Electrons between the atoms, as in an electride, count as an atom's unless the density has a maximum there."], "values": {"mean_charges_e": {"Mg": 1.29, "Zn": -3.0}, "charges_of_unlike_sites_e": {"Mg1": 1.27, "Mg2": 1.39, "Mg3": 1.19, "Mg4": 1.28, "Zn1": -2.66, "Zn2": -3.17}, "mean_basin_volumes_Å3": {"Mg": 9.1, "Zn": 43.6}}, "structure": {"cell": {"a": 14.635, "b": 4.559, "c": 6.013, "beta": 103.82}, "sites": [["Mg", "2a", 0, 0, 0], ["Mg", "4i", 0.2036, 0, 0.659], ["Mg", "4i", 0.3733, 0, 0.1039], ["Mg", "4i", 0.4128, 0, 0.6356], ["Zn", "2c", 0, 0, 0.5], ["Zn", "4i", 0.1894, 0, 0.1808]], "relaxed_in": "r²SCAN", "starting_structure": "a calculated one from the Alexandria database"}, "ground_state": {"method": "r²SCAN", "program": "our DFT code", "energy_above_hull_meV_per_atom": 37, "magnetic_order": "none"}, "run_times": {"this_property": ["Our DFT code, r²SCAN single point with Bader charges (10 atoms, 450 k-points): 12 s on 16 vCPUs (AMD EPYC)."]}}